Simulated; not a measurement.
{"formula": "Ba2Pt3RuO12", "space_group": "R-3m", "property": "phonon spectrum", "method": {"name": "harmonic phonons by finite displacements in r²SCAN", "program": "Our DFT code for the forces and phonopy 4.13 for the dynamical matrices, with our own scripts for the force constants, their interpolation and the sums", "known_error": "In our tests of r²SCAN, 11 of 136 crystals with a measured structure had an imaginary mode, and in 7 crystals whose lowest mode was at 20i to 73i cm⁻¹, VASP's lay within 9 cm⁻¹ of it. Those tests had phonopy's usual interpolation, and not this one, which hasn't been tested against measurement. It's least sure for the softest sound waves, which it can make too stiff or too soft, above all in layers, chains or molecules."}, "notes": ["The force constants are from frozen waves at 6 distinct wavevectors, on a superlattice that is at least 14 Å across.", "Its magnetic state has less symmetry than its space group, as has any distortion that comes with it, which can split modes, and where it makes two kinds of one named point, the softer is listed.", "The electrons are smeared by 0.15 eV, which weakens any anomaly that comes from the Fermi surface.", "The zone's boundary is listed only where a wave doubles the cell.", "The k-points can move a metal's low modes far: in our tests a denser mesh raised one by half in one metal, and made a large imaginary one real in another.", "The spectrum is that of this magnetic state, and weak moments that the real metal lacks could hide an instability.", "A negative frequency is an imaginary one.", "Wavevectors q are in the reciprocal axes of the conventional cell.", "The values leave out spin–orbit coupling.", "The remaining notes are on the crystal's structure and ground state.", "Without a U, r²SCAN can turn an insulating oxide or halide with moments into a metal.", "The magnetic orders were compared without spin–orbit coupling, which is strong on Ru, and can change which is lowest.", "r²SCAN can give a metal moments that are too large, or that the real one lacks, and can choose the wrong order."], "caution": "Some of these results are doubtful; see the notes after them.", "values": {"has_imaginary_modes": true, "most_imaginary_frequency_cm-1": -90, "most_imaginary_at": "Γ", "highest_frequency_cm-1": 832, "optical_frequencies_at_gamma_cm-1": [-90, 30, 36, 41, 42, 46, 66, 99, 114, 135, 135, 139, 170, 171, 185, 190, 212, 213, 227, 247, 284, 294, 301, 303, 329, 332, 357, 357, 364, 373, 395, 408, 427, 427, 469, 493, 547, 550, 569, 580, 651, 653, 654, 664, 674, 687, 739, 741, 773, 774, 832], "frequencies_at_zone_boundary_cm-1": {"q = (0, 1/2, 1)": [-64, -12, 11, 39, 39, 52, 66, 68, 95, 101, 109, 117, 132, 144, 151, 157, 162, 172, 188, 217, 224, 232, 268, 275, 279, 290, 314, 321, 338, 339, 359, 365, 385, 386, 395, 443, 453, 459, 465, 489, 511, 564, 642, 647, 650, 663, 670, 673, 707, 718, 730, 766, 792, 806], "q = (1/2, 0, 1/2)": [-53, 25, 26, 31, 39, 44, 66, 72, 80, 80, 108, 112, 118, 136, 139, 158, 175, 190, 211, 214, 214, 217, 245, 274, 277, 297, 314, 334, 342, 351, 354, 375, 375, 392, 410, 450, 458, 462, 465, 484, 520, 558, 640, 643, 648, 660, 672, 676, 700, 712, 739, 775, 782, 820], "q = (0, 0, 3/2)": [20, 29, 31, 34, 35, 48, 51, 77, 77, 85, 122, 124, 124, 129, 129, 135, 150, 191, 192, 212, 244, 264, 266, 271, 287, 288, 289, 326, 328, 348, 356, 358, 372, 383, 385, 390, 401, 443, 476, 546, 548, 585, 587, 644, 646, 657, 674, 687, 710, 710, 742, 773, 787, 791]}, "dispersion_cm-1": {"(ζ, 0, 0)": {"ζ = 0": [-90, 0, 0, 0, 30, 36, 41, 42, 46, 66, 99, 114, 135, 135, 139, 170, 171, 185, 190, 212, 213, 227, 247, 284, 294, 301, 303, 329, 332, 357, 357, 364, 373, 395, 408, 427, 427, 469, 493, 547, 550, 569, 580, 651, 653, 654, 664, 674, 687, 739, 741, 773, 774, 832], "ζ = 3/4*": [-43, 12, 29, 37, 41, 47, 61, 72, 77, 91, 94, 97, 127, 142, 149, 152, 173, 189, 191, 204, 226, 235, 258, 277, 287, 304, 314, 315, 331, 349, 351, 367, 376, 387, 397, 414, 425, 451, 474, 522, 543, 569, 615, 641, 646, 661, 671, 682, 709, 719, 721, 780, 784, 806], "ζ = 3/2": [-64, -14, 12, 35, 37, 52, 67, 68, 95, 101, 109, 116, 133, 143, 150, 157, 162, 172, 187, 218, 224, 232, 266, 274, 279, 289, 316, 318, 339, 339, 358, 365, 376, 383, 390, 443, 453, 459, 468, 490, 510, 563, 628, 642, 656, 666, 673, 677, 706, 714, 730, 765, 790, 809]}, "(ζ, ζ, 0)": {"ζ = 0": [-90, 0, 0, 0, 30, 36, 41, 42, 46, 66, 99, 114, 135, 135, 139, 170, 171, 185, 190, 212, 213, 227, 247, 284, 294, 301, 303, 329, 332, 357, 357, 364, 373, 395, 408, 427, 427, 469, 493, 547, 550, 569, 580, 651, 653, 654, 664, 674, 687, 739, 741, 773, 774, 832], "ζ = 1/3*": [-53, 17, 33, 33, 49, 53, 66, 68, 85, 95, 106, 110, 128, 136, 141, 153, 163, 192, 196, 211, 223, 227, 256, 263, 291, 308, 318, 324, 324, 345, 356, 374, 380, 388, 426, 434, 447, 453, 459, 514, 525, 532, 637, 649, 654, 660, 671, 672, 702, 723, 730, 769, 786, 814], "ζ = 1/2": [-64, -12, 11, 39, 39, 52, 66, 68, 95, 101, 109, 117, 132, 144, 151, 157, 162, 172, 188, 217, 224, 232, 268, 275, 279, 290, 314, 321, 338, 339, 359, 365, 385, 386, 395, 443, 453, 459, 465, 489, 511, 564, 642, 647, 650, 663, 670, 673, 707, 718, 730, 766, 792, 806]}, "(0, 0, ζ)": {"ζ = 0": [-90, 0, 0, 0, 30, 36, 41, 42, 46, 66, 99, 114, 135, 135, 139, 170, 171, 185, 190, 212, 213, 227, 247, 284, 294, 301, 303, 329, 332, 357, 357, 364, 373, 395, 408, 427, 427, 469, 493, 547, 550, 569, 580, 651, 653, 654, 664, 674, 687, 739, 741, 773, 774, 832], "ζ = 3/4*": [-62, 22, 29, 29, 41, 47, 49, 53, 56, 93, 95, 99, 106, 128, 152, 157, 158, 198, 199, 231, 232, 241, 242, 282, 284, 289, 294, 328, 330, 352, 357, 360, 371, 391, 407, 410, 412, 451, 486, 546, 549, 579, 584, 648, 650, 655, 674, 687, 694, 721, 722, 782, 785, 812], "ζ = 3/2": [20, 29, 31, 34, 35, 48, 51, 77, 77, 85, 122, 124, 124, 129, 129, 135, 150, 191, 192, 212, 244, 264, 266, 271, 287, 288, 289, 326, 328, 348, 356, 358, 372, 383, 385, 390, 401, 443, 476, 546, 548, 585, 587, 644, 646, 657, 674, 687, 710, 710, 742, 773, 787, 791]}}, "density_of_states": {"bin_width_cm-1": 50, "percent_of_modes": [8, 10, 8, 7, 7, 6, 8, 8, 5, 5, 3, 2, 4, 7, 5, 4, 2], "percent_imaginary": 1.9}, "mean_frequency_cm-1": null, "zero_point_energy_meV_per_atom": null, "vibrational_entropy_J_per_K_mol_atoms": null, "isochoric_heat_capacity_J_per_K_mol_atoms": null}, "structure": {"cell": {"a": 7.026, "c": 17.47}, "sites": [["Ba", "6c", 0, 0, 0.3528], ["Pt", "9d", 0.5, 0, 0.5], ["Ru", "3a", 0, 0, 0], ["O", "18h", 0.13, 0.87, 0.9419], ["O", "18h", 0.1343, 0.8657, 0.2041]], "relaxed_in": "r²SCAN", "starting_structure": "a calculated one from the Alexandria database"}, "ground_state": {"method": "r²SCAN", "program": "our DFT code", "energy_above_hull_meV_per_atom": 62, "magnetic_order": "ferromagnetic"}, "notes_on_the_results": {"notes": ["For the interpolation, each force constant is shared among its pair's periodic images, with weights that fall as the seventh power of their distance, and the shares are then adjusted to meet Born and Huang's conditions of rotational invariance and zero stress. That leaves the modes at the superlattice's own wavevectors as they were calculated.", "The imaginary modes weren't calculated again with more k-points, although too few can make one where the bands are steep.", "There are imaginary modes at 5 of the 6 wavevectors that were calculated. The lowest calculated mode is 90i cm⁻¹ at Γ. It has 100% of its kinetic energy on O, and moves the atoms mostly perpendicular to c. O moves furthest. So in r²SCAN the crystal would distort at 0 K, but that functional can invent such a mode in a magnetic metal. In our test it gave a stable ferromagnet (hcp Co) a mode of about 250i cm⁻¹ in two codes, where PBEsol has a real one at 266 cm⁻¹.", "The sums over the modes don't count as values, since they need every mode to be real. With every imaginary mode, which is 1.9% of all, taken as a real one of the same size, the sums over the zone give a mean frequency of 346 cm⁻¹, a zero-point energy of 64.4 meV per atom, and at 298 K an entropy of 24.5 and a heat capacity of 19.1 J/(K·mol of atoms).", "It's calculated as a metal, without LO–TO splitting, so if the real crystal has a gap, the top of each band of modes may be too low.", "The forces are those of its calculated ferromagnetic order at 0 K.", "The dispersion's lines are in the reciprocal axes of the conventional cell, and run from Γ up to the wave that doubles the primitive cell. A point with * is interpolated, which is least sure for the lowest branches, and can make a real mode imaginary, or an imaginary one real. The moments make some equivalent directions unlike. Each line is only one of those, and its indices don't say which."]}, "run_times": {"this_property": ["Our DFT code, r²SCAN single point, 147 runs (spin-polarised): from 53 s (18 atoms, 192 k-points) to 5.7 min (36 atoms, 96 k-points) on 16 vCPUs, summing to 6.6 h.", "phonopy, phonon spectrum and thermal properties from given force constants (18 atoms): 2 s on 4 vCPUs (AMD EPYC).", "phonopy, phonon spectrum and thermal properties from given force constants (18 atoms): 10 s on 1 vCPU (Intel Xeon).", "phonopy, phonon density of states from given force constants (18 atoms): 4 s on 1 vCPU (Intel Xeon).", "phonopy, phonon dispersion from given force constants (18 atoms): 1 s on 1 vCPU (Intel Xeon).", "Together these used 105 vCPU-hours."]}}